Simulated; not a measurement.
{"formula": "ScAgGa", "space_group": "P6_3/mmc", "property": "orbital make-up of the electronic states", "method": {"name": "r²SCAN, with Löwdin's projections of the states", "program": "our DFT code", "known_error": "In our tests on 61 crystals, our DFT code and VASP agreed within 0.05 eV on a centre and 1 point on a share nine times in ten, but another choice of orbitals often changes a share by 10 to 60% of itself, and typically moves a centre by 0.1 eV, or by 0.3 for an early metal's d and 0.7 for a metal's p."}, "notes": ["Our DFT code projects the states on free atoms' orbitals, made orthogonal by Löwdin's method, and our own script averages over energy, so counts and shares are approximate.", "A shell's centre is the mean energy of the middle 80% of its filled states, over all its element's atoms, and its marks are the means around their 10% and 90% points. Its count includes its share of the bonds, so a formally empty shell has one too.", "Energies are from the Fermi level, and states are counted down to −12 eV, or −17 for Sc 3d, Ga 4s and Ga 4p. A shell may have gaps between its marks, so its centre is a mean and needn't be a level. Weight in a distant band can pull a mark far out, and the centre too.", "Densities of states are of both spins, and are converged to about 5%, except beside narrow peaks and in dips. Those at the Fermi level are averaged over about 0.1 eV, so beside a steep edge they take in its tail.", "The rest of the states lies in shells that aren't named, such as most elements' outer s, or in no orbital, as between the atoms. Most metals' empty p shells aren't projected on, so their neighbours' counts and shares take in part of that weight.", "The d shell of Sc is wide enough to take in part of the neighbours' states, so its weight in the filled states and at the Fermi level can be too high."], "caution": "The crystal's structure or ground state is in some doubt; see the notes after the results.", "values": {"filled_shells": {"Sc 3d": {"electrons_per_atom": 1.8, "centre_eV": -1.9, "lower_mark_eV": -6.1, "upper_mark_eV": -0.2}, "Ag 4d": {"electrons_per_atom": 9.7, "centre_eV": -5.53, "lower_mark_eV": -6.2, "upper_mark_eV": -4.6}, "Ga 4s": {"electrons_per_atom": 1.3, "centre_eV": -6.71, "lower_mark_eV": -8.4, "upper_mark_eV": -2.6}, "Ga 4p": {"electrons_per_atom": 2.8, "centre_eV": -2.53, "lower_mark_eV": -5.9, "upper_mark_eV": -0.6}}, "states_at_the_fermi_level_per_eV_per_atom": 0.59, "mean_states_per_eV_per_atom_in_ranges_from_the_fermi_level": {"−1.5 to 0 eV": 0.55, "−0.3 to 0 eV": 0.51, "0 to 0.3 eV": 0.69, "0 to 1.5 eV": 0.55}, "shares_at_the_fermi_level_percent": {"Sc 3d": 62, "Ga 4p": 24, "Ag 4d": 6, "Ga 4s": 1, "the rest": 7}, "states_at_the_fermi_level_per_eV_per_atom_of_its_element": {"Sc 3d": 1.09, "Ag 4d": 0.1, "Ga 4s": 0.019, "Ga 4p": 0.42}}, "structure": {"cell": {"a": 4.467, "c": 6.381}, "sites": [["Sc", "2a", 0, 0, 0], ["Ag", "2c", "1/3", "2/3", 0.25], ["Ga", "2d", "1/3", "2/3", 0.75]], "relaxed_in": "r²SCAN", "starting_structure": "a calculated one from the Alexandria database"}, "ground_state": {"method": "r²SCAN", "program": "our DFT code", "energy_above_hull_meV_per_atom": 28, "magnetic_order": "ferromagnetic", "kind_of_order_is_decided_in_this_method": false}, "notes_on_the_results": {"notes": ["Within 1.5 eV of the Fermi level the density of states, per eV and atom and averaged over about 0.1 eV, is highest (0.82) at +0.45 eV. It stays above half of that from −1.68 to +0.78 eV, which reaches beyond those 1.5 eV. Within 1.5 eV of the Fermi level it is lowest (0.36) at +1.25 eV.", "The remaining notes are on the crystal's structure and ground state.", "The crystal lies 28 meV per atom above another structure of this formula, one built by analogy with a form of CeAgGa, in space group Imm2.", "The magnetic order is undecided, since the lowest states are too close to rank with confidence. DFT often gives a metal weak moments that the real one lacks, so this one's may not be real."]}, "run_times": {"this_property": ["Our DFT code, r²SCAN single point with density of states (6 atoms, 486 k-points, 3,179-point k-mesh for the density of states, spin-polarised): 17 s on 16 vCPUs (AMD EPYC)."]}}